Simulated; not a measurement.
{"formula": "Rh4GaGe3", "space_group": "R3", "property": "relaxed structure and formation energy", "method": {"name": "r²SCAN", "program": "dft", "known_error": "On alloys and other crystals with few anions or none in our tests, it missed measured formation enthalpies by 0.05 eV per atom and volumes by 1.5% on average. Its competing phases and elements may have used any of our builds. Put on one zero, their energies agreed within 0.13 meV per atom in nine of ten, but about one magnetic run in fifty ended in another state."}, "notes": ["A learned potential took the relaxation's first steps, and DFT finished it. No distortion of lower symmetry was looked for, except any that an order of spins or orbitals brings, so the crystal may be unstable against one.", "The hull is built from a list of measured and predicted phases of these elements, in the same method. Most of those were relaxed by a learned potential and then loosely by DFT, which in a few left the potential's cell as it was.", "In our tests the cohesive energies of 22 transition metals missed by 0.4 eV per atom on average, and a compound carries its elements' errors in proportion.", "The states at the Fermi level are averaged over about 0.1 eV.", "A label such as Rh1 counts that element's sites, in the structure's order.", "The formation energy is relative to fcc Rh, α-Ga and diamond Ge.", "Our list of phases has no other structure of this formula, so none was compared.", "The relaxed crystal is itself among the listed phases, one from the Materials Project."], "structure": {"cell": {"a": 6.835, "c": 8.482}, "sites": [["Rh", "3a", 0, 0, 0], ["Rh", "9b", 0.0079, 0.7519, 0.4842], ["Ga", "3a", 0, 0, 0.7034], ["Ge", "9b", 0.1025, 0.3868, 0.9183]], "relaxed_in": "r²SCAN", "before_relaxation": {"source": "a calculated one from the Materials Project", "space_group": "R3", "cell": {"a": 6.908, "c": 8.609}, "sites": [["Rh", "3a", 0, 0, 0], ["Rh", "9b", 0.011, 0.7547, 0.4822], ["Ga", "3a", 0, 0, 0.7028], ["Ge", "9b", 0.104, 0.3888, 0.9165]]}}, "values": {"formation_energy_eV_per_atom": -0.544, "energy_above_hull_meV_per_atom": 57, "cohesive_energy_eV_per_atom": 5.07, "band_gap_eV": 0.0, "states_at_fermi_level_per_eV_per_atom": 0.61, "unenhanced_sommerfeld_coefficient_mJ_per_K2_per_mol_of_atoms": 1.44, "density_g_per_cm3": 10.15, "volume_Å3_per_atom": 14.3, "magnetic_order": "none", "dimensions_of_bonding": 3, "is_polar": true, "nearest_neighbours_Å": {"Rh–Ge": 2.46, "Rh–Ga": 2.52}, "neighbours": {"Rh1": "6 Ge (3 at 2.47 and 3 at 2.77 Å), 1 Ga at 2.52 Å and 6 Rh (3 at 2.93 and 3 at 3.00 Å)", "Rh2": "5 Ge at 2.46 to 2.77 Å, 2 Ga at 2.53 and 2.74 Å and 6 Rh at 2.93 to 3.00 Å", "Ga": "7 Rh (1 at 2.52, 3 at 2.53 and 3 at 2.74 Å) and 6 Ge at 2.99 Å", "Ge": "7 Rh at 2.46 to 2.77 Å and 2 Ga at 2.99 Å"}, "shortest_distances_of_other_pairs_Å": {"Ge–Ge": 3.02}, "lowest_mixture_of_other_formulas": [{"formula": "RhGe", "space_group": "Pnma", "share_of_atoms": 0.75, "formation_energy_eV_per_atom": -0.558, "structure_is_from": "the Materials Project"}, {"formula": "RhGa", "space_group": "Pm-3m", "share_of_atoms": 0.25, "formation_energy_eV_per_atom": -0.727, "structure_is_from": "the Materials Project"}], "energy_above_that_mixture_meV_per_atom": 57}, "notes_on_the_results": {"notes": ["No lower state came from starting with parallel or opposed spins."]}, "run_times": {"relaxation_and_ground_state": ["The learned potential PET-MAD, first guess at the structure, which DFT may not use (8 atoms): 17 s on 4 vCPUs (AMD EPYC).", "r²SCAN single point, 8 runs (8 atoms): from 9 s (250 k-points, light settings) to 23 s (864 k-points) on 4 vCPUs (AMD EPYC), summing to 2.2 min.", "r²SCAN single point, 5 runs (spin-polarised, light settings): from 10 s (16 atoms, 5×5×5 k-mesh) to 21 s (16 atoms, 160 k-points) on 16 vCPUs (AMD EPYC), summing to 74 s.", "r²SCAN relaxation (8 atoms, 432 k-points, 6 steps): 13 s on 16 vCPUs (AMD EPYC).", "r²SCAN single point with band energies (8 atoms, 432 k-points, bands at 342 k-points): 22 s on 16 vCPUs (AMD EPYC).", "Together these used 39 vCPU-minutes."]}}